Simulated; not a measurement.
{"formula": "CaMgSi2O6", "space_group": "C2/c", "property": "the elastic constants, and the bulk, shear and Young's moduli", "method": {"name": "small strains, starting from the crystal as relaxed in r²SCAN", "program": "VASP 6.6.1", "run_in": "r²SCAN", "as_run": ["VASP strained the relaxed crystal, in r²SCAN."], "by_quantity": ["bulk modulus: r²SCAN, Hill's mean"], "in_general": "The cell is strained slightly along each independent direction, its atoms are relaxed, and the elastic constants are read from the stresses, in the ground state's own method and magnetic order. The moduli are Hill's means for a dense polycrystal at 0 K. They say how a perfect crystal gives at first, and nothing of when it yields or breaks. Our DFT code, VASP or ABINIT gives the forces and stresses, and our own scripts fit the constants to them. Outside our DFT code they also relax the atoms, and they correct VASP's stress for its cutoff."}, "notes": ["VASP strained the relaxed crystal, in r²SCAN."], "structure": {"cell": {"a": 9.75, "b": 8.896, "c": 5.254, "beta": 105.94}, "sites": [["Ca", "4e", 0, 0.1992, 0.25], ["Mg", "4e", 0, 0.5912, 0.25], ["Si", "8f", 0.2137, 0.0936, 0.7697], ["O", "8f", 0.1155, 0.4124, 0.1421], ["O", "8f", 0.1382, 0.2507, 0.6795], ["O", "8f", 0.1493, 0.0181, 0.0042]], "relaxed_in": "r²SCAN", "starting_structure": "a measured one from the Crystallography Open Database"}, "values": {"bulk_modulus_in_GPa": 117, "shear_modulus_in_GPa": 75, "Young's_modulus_in_GPa": 185}, "notes_on_the_results": {"notes": ["Elastic constants in GPa (atoms relaxed under strains of about 1%, x along a and y in the plane of a and b): C₁₁ = 218, C₁₂ = 75.9, C₁₃ = 60.4, C₂₂ = 185, C₂₃ = 64.5, C₃₃ = 283, C₄₄ = 84.2, C₅₅ = 60.0, C₆₆ = 78.0, C₁₅ = 20.5, C₂₅ = 12.4, C₃₅ = 22.3, C₄₆ = 5.5.", "A polycrystal, by Hill's mean: bulk modulus 117 GPa, shear modulus 74.7 GPa, Young's modulus 185 GPa, Poisson's ratio 0.24."]}, "run_times": {"this_calculation": ["The learned potential PET-OMat, finite-difference Hessian to precondition DFT's relaxation, 9 runs (20 atoms): 12 to 16 s each on 4 vCPUs (AMD EPYC), summing to 2.1 min.", "VASP, r²SCAN relaxation in a fixed cell for the elastic constants, 9 runs (20 atoms, 90 k-points): from 7.5 min (3 steps) to 13 min (4 steps) on 16 vCPUs (AMD EPYC), summing to 87 min.", "Together these used 23 vCPU-hours."]}}